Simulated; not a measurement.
{"property": "XPS core-level shifts at a defect", "host": "β-Ga₂O₃", "formula": "Ga2O3", "space_group": "C2/m", "defect": "a vacancy of O next to a vacancy of O", "symbol": "v_O–v_O(+2)", "charge": 2, "series": ["Core-level shifts of the host's atoms around native defects in β-Ga₂O₃"], "method": "Every value is calculated by DFT, and not measured, in the plane-wave PAW program VASP 6.6.1. The cell has 170 sites, on a lattice from r²SCAN in our DFT code, with one mean-value k-point, a cutoff of 410 eV, a finer grid for the density than usual and the PAW files Ga_d_GW and O. The start is the lowest state of this charge in an earlier search of many sites, shapes and spins, in r²SCAN and HSE06. Its relaxation is in the meta-GGA r²SCAN, as a closed shell. That state's bonds, charges and core levels are used to choose at most three atoms, within 5.5 Å of the defect. On that structure, r²SCAN, the screened hybrid HSE06 and the GGA PBEsol give each one's binding energy as the difference of two total energies (ΔSCF), without and with a whole core hole. Its electron leaves the cell, the valence electrons relax, and the atoms and the other core electrons are held. The hole has no spin, and there is no spin–orbit coupling. Such an energy holds a constant of the PAW file, so only its shift is given, from a reference in the same supercell. Our own code aligns each cell with the perfect one by its far atoms' core levels, and takes out the potential of a charged defect's images, as Kumagai and Oba's point charges (Phys. Rev. B 89, 195205) in the crystal's calculated static permittivity. Bader charges are from critic2, with the smooth valence density summed in the whole density's basins, so they can differ from all-electron ones. The warm-ups start from neutral atoms' density, which in a charged cell draws a harmless warning from VASP's mixer (BRMIX).", "definitions": "A positive shift is to a higher binding energy. It's that between two peaks of one sample, with one Fermi level, in the limit of few defects. A defect that moves the Fermi level also moves all the peaks together, which isn't counted. A charged defect's own potential is counted, with no screening by free carriers or by a nearby defect of the other sign. The initial-state part is from the Kohn–Sham core level in the ground state, and the screening part is the rest, which is negative where the electrons screen the hole better than at the reference. The final state is the one that an SCF with a closed shell reached, and there are no satellites, widths or intensities. Few atoms lie beside a dilute defect, so a shift doesn't show that its peak could be seen. A small v is a vacancy.", "lab_check": "This method missed its lab check, whose mark was a mean miss of 25%. On 36 shifts of a host's atom with one or two known bonds changed, r²SCAN's mean miss was 0.63 eV, or 56% of the measured shifts' mean size (59% in HSE06 and 52% in PBEsol). Of the 34 that were measured at 0.3 eV or more, it gave 33 the right sign and 1 almost no shift, but it gave the smaller shift of Si–H in silicon the wrong sign. All are lines of O, C, Si, Ge or As, so no metal's line was checked, and none was measured at a lone defect in a bulk crystal. They are of the same bond at a surface, at an interface or in a film, where its strain, screening and charge differ. Our shift was too large in 13 of the 14 where our defect was charged (mostly O–H), and too small in 15 of the 22 where it was neutral. On 6 shifts between two forms of a guest, mostly in heavily doped or implanted samples, r²SCAN's mean miss was 2.55 eV (89%), with every sign right. Most of that miss is from two shifts in SiO₂ between forms of opposite charge, which it made about 2.5 times too large.", "known_error": "In our tests in r²SCAN, a cell about twice as large moved 35 shifts at 16 charged defects by a mean 0.02 eV (1.5% of their mean size) and at most 0.08, and 12 shifts at 6 neutral ones by a mean 0.04 eV (6%) and at most 0.15, at a deep defect in silicon. A cutoff of 600 eV with harder PAW files for the light elements moved 20 shifts by a mean 0.01 eV (0.7%). Like atoms' core levels in the perfect cells differ by up to 0.04 eV, and mostly by under 0.01, so a shift of under 0.1 eV means little. Searching 61 defects again, with three times the random moves, found a lower state at 7 of their 183 stable charges (4%).", "notes": ["Any electrons in the empty site are counted in its neighbours' Bader charges, and can be shared out unevenly among like atoms, so only their sum is reliable."], "lines": [{"line": "Ga 2p", "atom": "Ga1", "which": "the Ga whose bonds the defect changes most, or one of several such, which is on or near a site of its own, 1.4 Å from the nearest part of the defect", "neighbours_in_r²SCAN": "2 O at 1.86 Å and 1 Ga at 2.50 Å", "Bader_charge_in_r²SCAN_e": 1.06, "against": "the line of Ga on the same kind of site in the perfect crystal", "shift_eV": {"r²SCAN": 1.0, "HSE06": 1.03, "PBEsol": 0.93}, "shift_from_the_mean_line_of_all_its_sites_eV": {"r²SCAN": 1.04, "HSE06": 1.07, "PBEsol": 1.0}, "agreement_between_methods": "The three methods agree on the sign. They span 0.10 eV, or 10% of their mean size.", "parts_in_r²SCAN_eV": {"initial_state": 1.47, "screening": -0.47}, "alignment_and_images_included_in_r²SCAN_eV": 0.5, "reference_sites_in_r²SCAN": [{"is_this_atom's": true, "share": 0.5, "neighbours": "4 O at 1.84 to 1.87 Å", "Bader_charge_e": 1.91, "shift_from_the_mean_eV": 0.04}, {"share": 0.5, "neighbours": "6 O at 1.94 to 2.08 Å", "Bader_charge_e": 2.0, "shift_from_the_mean_eV": -0.04}]}, {"line": "O 1s", "atom": "O6", "which": "of the O at and around the defect, the one with the largest initial-state shift, which is on or near a site of its own, 2.5 Å from the nearest part of the defect", "neighbours_in_r²SCAN": "4 Ga at 1.93 to 2.10 Å", "Bader_charge_in_r²SCAN_e": -1.3, "against": "the line of O on the same kind of site in the perfect crystal", "shift_eV": {"r²SCAN": 1.04, "HSE06": 1.07, "PBEsol": 1.0}, "shift_from_the_mean_line_of_all_its_sites_eV": {"r²SCAN": 1.14, "HSE06": 1.17, "PBEsol": 1.12}, "agreement_between_methods": "The three methods agree on the sign. They span 0.07 eV, or 7% of their mean size.", "parts_in_r²SCAN_eV": {"initial_state": 1.16, "screening": -0.12}, "alignment_and_images_included_in_r²SCAN_eV": 0.47, "reference_sites_in_r²SCAN": [{"is_this_atom's": true, "share": 0.33, "neighbours": "4 Ga at 1.87 to 2.08 Å", "Bader_charge_e": -1.31, "shift_from_the_mean_eV": 0.1}, {"share": 0.33, "neighbours": "3 Ga at 1.84 to 1.94 Å", "Bader_charge_e": -1.3, "shift_from_the_mean_eV": 0.12}, {"share": 0.33, "neighbours": "3 Ga at 1.84 to 1.94 Å", "Bader_charge_e": -1.3, "shift_from_the_mean_eV": -0.22}]}], "structure_in_r²SCAN": {"shape": "A 3-fold site of O is empty. A 3-fold site of O is empty. The two empty sites are 2.95 Å apart. Of the host's other atoms, these have drawn together: Ga–Ga from 3.04 to 2.50 Å. The empty site of O is of kind 3 of 3, which has 3 Ga at 1.84 to 1.94 Å in the perfect crystal. The empty site of O is of kind 2 of 3, which has 3 Ga at 1.84 to 1.94 Å in the perfect crystal.", "largest_force_eV_per_Å": 0.03, "triplet_above_the_closed_shell_at_this_structure_and_k_point_eV": 3.29, "nearest_and_most_shifted_atoms": {"columns": "atom, x, y and z (Å from the defect's middle), Bader charge (e), and initial-state shift (eV; Ga 2p and O 1s) from its own site in the perfect crystal, or for one of the defect's own atoms from its reference", "rows": ["Ga1 0.043 -0.370 -1.207 +1.06 +1.47", "Ga2 0.287 2.069 -0.699 +1.54 +0.96", "Ga3 -2.873 0.773 -1.387 +1.91 +1.04", "Ga4 0.293 -2.450 2.403 +1.94 +1.14", "Ga5 0.315 0.938 2.422 +1.94 +1.17", "O6 0.168 -0.754 3.487 -1.30 +1.16", "O7 -0.171 0.723 -3.581 -1.31 +0.94", "O8 2.191 -2.216 2.812 -1.30 +0.74", "O9 -1.456 0.744 1.776 -1.30 +1.00", "O10 2.218 0.715 2.823 -1.30 +0.77", "O11 -2.937 2.236 -0.199 -1.29 +0.81", "O12 -1.493 -2.256 1.818 -1.29 +0.90", "O13 -2.958 -0.709 -0.204 -1.28 +0.83", "O14 -0.681 -2.074 -0.995 -1.27 +0.82", "O15 -2.471 -0.704 -2.724 -1.30 +0.81", "O16 -2.489 2.223 -2.735 -1.30 +0.69"]}, "primitive_cell_Å": ["0.0000 3.0398 0.0000", "-1.3888 0.0000 5.6410", "6.1283 -1.5199 0.0022"], "supercell_matrix": [[-2, -2, -1], [-4, 1, 0], [1, -1, -2]], "nearest_image_Å": 12.6}, "run_times": ["r²SCAN relaxation in VASP, with core levels and a triplet's single point (168 atoms): 1,858 s on 16 vCPUs (AMD EPYC).", "r²SCAN relaxation of the perfect cell in VASP, with core levels (170 atoms): 1,010 s on 16 vCPUs (AMD EPYC).", "r²SCAN single point in VASP, and its Bader charges in critic2, 2 runs (168 to 170 atoms): 614 to 625 s each on 16 vCPUs (AMD EPYC).", "r²SCAN single points without a core hole and with each, in VASP, from a semilocal warm-up, 3 runs (168 to 170 atoms): 1,488 to 2,180 s each on 16 vCPUs (AMD EPYC, Intel Xeon).", "HSE06 single point without a core hole, in VASP, from a semilocal warm-up, 2 runs (168 to 170 atoms): 2,197 to 2,408 s each on 16 vCPUs (AMD EPYC).", "HSE06 single point with a core hole, in VASP, from a semilocal warm-up, 7 runs (168 to 170 atoms): 2,048 to 3,492 s each on 16 vCPUs (AMD EPYC, Intel Xeon).", "PBEsol single points without a core hole and with each, in VASP, from a semilocal warm-up, 3 runs (168 to 170 atoms): 679 to 810 s each on 16 vCPUs (AMD EPYC).", "PBEsol single point without a core hole, in VASP, from a semilocal warm-up (170 atoms): 371 s on 16 vCPUs (AMD EPYC)."]}